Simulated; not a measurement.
{"formula": "Cs2SrSnBr6", "space_group": "P4/mmm", "property": "refractive index and optical absorption", "method": {"name": "r²SCAN+rVV10 by independent particles, moved to HSE06's gap, without excitons, local fields, phonons or spin–orbit coupling", "program": "dft", "known_error": "In our tests on 54 crystals with direct gaps over 1.2 eV, it missed the refractive index measured below the gap by 3% on average, while Abbe numbers were about a quarter too high, and absorption near the edge was often only half the measured."}, "notes": ["The onsets share the error of HSE06's gap. In our tests on 31 oxides and halides of Zn, Cd, Ga, In, Ge, Sn or Sb, HSE06's gap was nearly always narrower than the measured one, by 0.55 eV on average.", "The remaining notes are on the crystal's structure and ground state.", "The gap of a halide in r²SCAN+rVV10 is typically 25 to 35% too narrow, by our tests.", "With spin–orbit coupling a gap in r²SCAN+rVV10 is usually too narrow, so it needn't be nearer the real one than the gap without."], "caution": "Some of these results are doubtful; see the notes after them.", "values": {"refractive_index_at_long_wavelengths": 2.0, "electronic_permittivity": 3.99, "refractive_index_at_589_nm": 2.11, "refractive_index_at_589_nm_by_polarisation": {"across c": 2.21, "along c": 1.93}, "birefringence_at_long_wavelengths": 0.203, "birefringence_at_589_nm": 0.275, "abbe_number": null, "onset_of_direct_absorption_at_1_per_μm_eV": 1.74, "onset_above_band_gap_eV": 0.02, "onset_of_direct_absorption_at_10_per_μm_eV": 2.78, "direct_absorption_at_589_nm_per_μm": 7.9, "efficiency_of_an_ideal_solar_cell_0.5_μm_thick_by_direct_absorption_percent": 27.8}, "structure": {"cell": {"a": 5.845, "c": 11.725}, "sites": [["Cs", "2g", 0, 0, 0.2558], ["Sr", "1c", 0.5, 0.5, 0], ["Sn", "1d", 0.5, 0.5, 0.5], ["Br", "2e", 0, 0.5, 0.5], ["Br", "2f", 0, 0.5, 0], ["Br", "2h", 0.5, 0.5, 0.2533]], "relaxed_in": "r²SCAN+rVV10", "starting_structure": "a calculated one from the Alexandria database"}, "ground_state": {"method": "r²SCAN+rVV10", "program": "dft", "energy_above_hull_meV_per_atom": 34, "magnetic_order": "none"}, "notes_on_the_results": {"notes": ["Every transition is moved up by 0.32 eV, which makes the least direct gap 1.74 eV, as in HSE06. That is also its band gap, to within 0.02 eV.", "The transition across r²SCAN+rVV10's least direct gap, at A, is allowed: its Kane energy 2|p|²/m is 8.31 eV, as a mean over polarisations (12 across c and 0.00 along c). That is summed over the 2 transitions within about 0.03 eV of the lowest.", "Some polarisation reaches 1 per μm at 1.74 eV, and at 2.97 eV all of them do, a spread of 1.23 eV. By axis, it is first reached at 1.74 eV across c and 2.97 eV along c.", "Up to 9 eV, the mean ε₂, smoothed by 0.1 eV, has peaks of 2.6 at 3.3 eV, 4.1 at 7.4 eV and 3.5 at 8.7 eV.", "Light of 589 nm lies above the direct gap, so the index there is the real part of a complex one, which we haven't tested and which can change fast with the wavelength. The mean index doesn't rise from 656 nm to 486, where it is 2.28 and 2.05, so it has no Abbe number.", "Sunlight (AM1.5G) offers 21.8 mA/cm² above the band gap of 1.72 eV, of which a film 500 nm thick on a mirror, with no reflection at its front, absorbs 21.2. With only the radiative loss of a perfect absorber with that gap, a film's efficiency would be 27.8%.", "Spin–orbit coupling, which is left out, narrows the least direct gap by 0.25 eV, and may move the onsets by as much. The absorption at 589 nm could then be much stronger."]}, "run_times": {"this_property": ["HSE06 single point with band energies (10 atoms, 75 k-points, bands at 4 k-points): 28 s on 16 vCPUs (Intel Xeon).", "r²SCAN+rVV10 single point with independent-particle optics (10 atoms, 75 k-points, 114 bands, k·p interpolation between the k-points): 26 s on 4 vCPUs (AMD EPYC).", "r²SCAN+rVV10 single point with independent-particle optics (10 atoms, 75 k-points, 1 k-point for the optics, 24 empty bands): 15 s on 4 vCPUs (AMD EPYC).", "Together these used 10 vCPU-minutes."]}}